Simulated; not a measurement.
{"formula": "CeNiPN", "space_group": "P4/nmm", "property": "band gap", "method": {"name": "HSE06, without phonons or spin–orbit coupling", "program": "dft", "known_error": "In our tests HSE06 left no gap in two magnets that are measured to have one of about 1 eV or more."}, "notes": ["The calculation keeps the crystal's symmetry, so it could miss a gap that needs orbitals or charges to order, or atoms to pair.", "The remaining notes are on the crystal's structure and ground state.", "r²SCAN leaves the 4f electron of trivalent Ce at the Fermi level, which can make an insulator a metal. A partly filled 4f shell has several states in r²SCAN, and a calculation can end in one that is up to 0.1 eV per atom above the lowest.", "r²SCAN can give a metal moments that are too large, or that the real one lacks, and can choose the wrong order."], "values": {"band_gap_eV": 0.0, "sizes_of_the_largest_moments_within_atomic_spheres_μB": {"Ce": 0.9}}, "structure": {"origin_choice": 2, "cell": {"a": 3.756, "c": 7.944}, "sites": [["Ce", "2c", 0.25, 0.25, 0.3303], ["Ni", "2a", 0.75, 0.25, 0], ["P", "2c", 0.25, 0.25, 0.8504], ["N", "2c", 0.25, 0.25, 0.6335]], "relaxed_in": "r²SCAN", "starting_structure": "a calculated one from the Alexandria database"}, "ground_state": {"method": "r²SCAN", "program": "dft", "energy_above_hull_meV_per_atom": 0, "band_gap_eV": 0.0, "magnetic_order": "antiferromagnetic"}, "run_times": {"this_property": ["HSE06 single point with band energies, 2 runs (16 atoms, 72 k-points, bands at 13 k-points, spin-polarised): 18 to 41 min each on 16 vCPUs (Intel Xeon).", "PBEsol+U single point, 2 runs (16 atoms, 12 k-points, spin-polarised): 18 to 30 s each on 4 vCPUs (Intel Xeon).", "PBEsol+U search for the lowest filling of the orbitals (16 atoms, 12 k-points, spin-polarised, light settings): 30 s on 4 vCPUs (Intel Xeon).", "Together these used 16 vCPU-hours."]}}